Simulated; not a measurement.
{"film": "amorphous In–W–Zn oxide (In:W:Zn = 3:1:2)", "defect": "one added H", "series": "Added H atoms in amorphous In–W–Zn oxide (In:W:Zn = 3:1:2), from site to site", "method": "Plane-wave PAW DFT in our DFT code, at the one k-point (¼, ¼, ¼) and at the film's own fixed lattice. r²SCAN found the structures, with the middle of a smooth cutoff at 330 eV in the searches and then at 540 eV. HSE06, DD-PBE0 and HISS are single points at those structures, at 510 eV. DD-PBE0 has 1/ε∞ = 0.254 of exact exchange, by the film's calculated ε∞, and HISS is a double range-separated hybrid. An even number of electrons was relaxed without spin, and then tested for a lower magnetic state in r²SCAN, but in the hybrids' single points only at saddles with a narrow gap, and where W has about a fifth or more of r²SCAN's highest filled level. \"HSE06, relaxed\" is no single point, but has each structure converged again in HSE06. At each charge DFT relaxed starting structures about the site, and for a full shell that stayed there a learned potential proposed more. The lowest form at the site was taken, which needn't be the lowest in the cell. Where hops were searched, it then settled, step by step, into any lower minimum that it reaches with its electrons kept, either over less than 0.2 eV or, if that minimum is no hop away, by a way no higher than its lowest hop. Values are for the settled form unless they say otherwise. No search was made for single electrons on one or two W ions, which r²SCAN may not hold. H was searched throughout one sphere, of radius 3.5 Å about an O, so its forms lie at different places. At +1 it's a hydroxyl. At −1 it was searched as H⁻ on metal, and separately as a hydroxyl beside two electrons that metals trap within 4.2 Å of the H, and a level takes the lower of those in each method unless it says otherwise. That second search mostly began by drawing two metals together as the O between them made way, or by making room for a lone pair on any Sn, Sb or Ge. It had no learned potential, hops or settling, so how fast its form arises is unknown, and charge 0 wasn't started from it. A hop moves an O or H by over 1.5 Å to another site, or changes what an H is bonded to. It keeps any trapped electrons at every minimum and saddle on its way, and in r²SCAN has a barrier back of at least 0.15 eV. Its barrier is r²SCAN's highest saddle over the start, with no zero-point energy or correction for images. Where it has several, those within 0.1 eV of that one were tested too, and some lower ones, as where its prefactor is large. Its rate adds the waiting time over any of them that lengthens the wait by a quarter or more in some method. An untested one may still be the slowest. A rate is along that one way, and counts no time in any minimum but the start. A hop's end may fall further. A single hop may be undone, so these aren't the activation energies of diffusion. Climbing-image nudged elastic bands (NEBs) ran towards the likeliest neighbouring minima. A saddle was sought at each hump, and any that converged was relaxed down both sides, until saddles, or NEBs with no hump, joined the two ends, or a few rounds had run. The lowest hops found are given, with each sort of end in turn. Rates are from harmonic transition-state theory with quantum modes and no thermal expansion, times Skodje and Truhlar's tunnelling factor for a parabolic barrier. A prefactor is one saddle's rate divided by exp(−barrier/kT), so it includes the zero-point energy, which the barrier leaves out. Every method's rate has r²SCAN's prefactor, in which any other mode within 15 cm⁻¹ of zero counts as 15. The modes are the whole cell's, at the lower cutoff. Structures and charges are r²SCAN's. A metal counts as bonded to O and to H within 2.65 and 2.45 Å for In, 2.55 and 2.25 Å for W and 2.5 and 2.25 Å for Zn. A bond to O is broken or made if it passes that by 0.15 Å on both sides. Coordinates are in Å from the O, the vacant site, the H or the middle of two H.", "film's_making": "The film is modelled by 6 cubic and periodic cells of 155 atoms, with no surface and no hydrogen of their own. They're fully oxidised (In at +3, W at +6, Zn at +2), so no cation dopes them, and they have no carriers. A learned potential cooled each from a melt, at 30 K/ps from 1,900 to 700 K, at no pressure. Its cations began mixed at random, and cells so small can't show whether they would separate. r²SCAN relaxed the cells to zero pressure, though a cube keeps a shear stress, mostly of 1 to 2 GPa, and aged them: it put a vacancy (neutral, and +2) or a proton at each O, or a hydride beside each metal atom, relaxed, undid that and relaxed again, and kept forms that were over 0.04 eV lower with no O–O or metal–metal bond. A wider search can still find lower ones. A sputtered or ALD film isn't made so, and its structure may differ.", "known_errors": "A random sample of defects was repeated, across some tens of amorphous oxides of In or Sn with various other cations. At the same structures, 55 r²SCAN barriers differed in VASP by 0.04 eV (root mean square; 5% of their mean). Against the RPA at the same structures, 227 barriers differed by 14% of their mean in r²SCAN, 8% in HSE06, 7% in DD-PBE0 and 18% in HISS (root mean squares). On average r²SCAN's were 7% lower, and HISS's 7% higher. The following tests are of the same methods in amorphous In–Ga–Zn oxides, and not in this film. At 34 sites r²SCAN's search was repeated with twice the effort and another seed. Of their 50 lowest barriers, 37 stayed within 0.05 eV. The rest moved by a median of 24%, and three several-fold, mostly as the defect began in another form. At the full cutoff and with opposite finite differences, 12 hops' r²SCAN prefactors moved by 0.08 of a decade (root mean square; 20%), but the harmonic approximation itself wasn't tested. Converged again in cells eight times as large, in r²SCAN at the lower cutoff, 61 barriers moved by 0.10 eV (root mean square; 12% of their mean), and most where the defect rearranges the film widely. Nine more had saddles whose filled level lay over r²SCAN's conduction edge or within 0.3 eV of it, and at least four of those ionised. Even with their electrons kept at the defect, the nine fell by 25% on average (17% in HSE06 at those structures), and two by over 75%. ", "lab_check": "Nothing that this method gives for defects in this film has been checked against measurements. Against six measured amorphous oxides with Sn or Mg, HSE06's gaps were on average 31% too narrow, and HISS's and DD-PBE0's 12 and 15% off (root mean squares). What follows is of the same method in oxides of In, Ga and Zn alone. We found no measurement of single hops in a film, or of H⁻'s, so only H⁺'s long-range diffusion was tested. For H⁺ in crystalline In₂O₃, HSE06's diffusivity at 450 °C was 6 times the measured one, within our bar of 30 times, but its activation energy was 44% (0.21 eV) too high, which misses our bar of 25%. In amorphous InGaZnO₄, HSE06's diffusivity (a geometric mean of eight cells) was off from four measured ones by a factor of 12 (from the logarithms' root mean square), within the bar of 30, being about 12 times too low at 100 °C and 19 times too high at 400. Its activation energy was 54% (0.44 eV) over the slope through those four, which misses the bar of 25%, and the other methods' were 46 to 68% over. The search was widened after the first comparison, in which HSE06 had a factor of 14 and 61%. The four are from one study, by way of a later paper's figure, of films rich in H whose ratio we took to be 1:1:1, and don't lie on one line: deuterium's slope up to 200 °C is 0.89 eV, and H's from 300 °C is 1.29. In crystalline ZnO, where we set no bar as measured slopes disagree, HSE06's diffusivity at 300 °C was about 85 times two measured ones, which traps may lower. Models of films' anneals and transistors' drift that were built on like calculations have missed their tests against measurements.", "cell": {"atoms": "In30 W10 Zn20 O95", "side_Å": 12.55, "film's_density_g/cm³": 6.67}, "site": "cell 6, site 97, an O that was chosen at random, apart from its cell's others", "charges": [{"charge": "+1", "start": {"hydrogen_is": "a hydroxyl", "hydrogen": [{"nearest_O_Å": 0.974, "next_O_Å": 2.0, "between_those_O_Å": 2.88, "nearest_O's_metals": "In at 2.16 Å (5 O), In at 2.16 Å (5 O)", "Bader_charge_e": 0.61}]}, "search": "15 relaxations at neighbouring places, 37 NEBs and 39 saddles", "hops": [{"hop": "the proton moves to another O", "saddles_on_the_way": 2, "H_moves_Å": [1.51], "film's_change": {"furthest_move": "O by 0.96 Å", "move_over_0.5_Å": "6 O, 1 In and 1 W", "bonds_broken": "4 In–O and 1 Zn–O", "bonds_made": "2 In–O and 1 W–O"}, "saddle": {"its_unstable_mode_moves_most": "H", "hydrogen": [{"nearest_O_Å": 1.21, "next_O_Å": 1.25, "between_those_O_Å": 2.44, "nearest_O's_metals": "In at 2.11 Å (5 O), In at 2.15 Å (5 O), W at 2.38 Å (6 O)", "Bader_charge_e": 0.61}], "atoms_within_3.5_Å_of_the_moving_H_xyz": "H 0.00 0.00 0.00; O -0.83 -0.40 -0.78; O 0.94 0.59 0.57; Zn 0.60 -0.75 2.00; In 0.13 1.14 -1.93; O 0.76 -2.26 0.83; Zn 2.75 -0.02 0.09; O -2.49 1.29 0.49; O 2.18 0.54 -1.88; O -1.59 -1.63 1.92; In -1.10 -2.32 -1.60; O 0.12 2.98 -0.94; In 1.37 2.76 0.85; W -3.12 0.26 -0.88; O -0.26 0.33 3.34; O -2.18 1.01 -2.42", "imaginary_wavenumber_cm⁻¹": 1032}, "end": {"hydrogen_is": "a hydroxyl", "hydrogen": [{"nearest_O_Å": 0.99, "next_O_Å": 1.75, "between_those_O_Å": 2.74, "nearest_O's_metals": "Zn at 1.98 Å (4 O), Zn at 2.03 Å (5 O), In at 2.24 Å (6 O)", "Bader_charge_e": 0.6}]}, "end_over_the_start_eV": {"r²SCAN": 0.75, "HSE06": 0.8, "DD-PBE0": 0.81, "HISS": 0.94, "HSE06, relaxed": 0.78}, "barrier_eV": {"r²SCAN": 0.98, "HSE06": 1.07, "DD-PBE0": 1.08, "HISS": 1.29, "HSE06, relaxed": 1.06}, "barrier's_range_across_methods": {"eV": 0.3, "percent_of_their_mean": 28}, "zero-point_change_eV": -0.19, "rates": {"100 °C": {"prefactor_THz": 23000.0, "log10_of_the_rate_per_second": {"r²SCAN": 3.1, "HSE06": 2.0, "DD-PBE0": 1.7, "HISS": -1.0, "HSE06, relaxed": 2.1}, "range_in_decades": 4.1, "H's_rate_over_D's": 3.5}, "250 °C": {"prefactor_THz": 5400.0, "log10_of_the_rate_per_second": {"r²SCAN": 6.3, "HSE06": 5.5, "DD-PBE0": 5.3, "HISS": 3.3, "HSE06, relaxed": 5.6}, "range_in_decades": 2.9, "H's_rate_over_D's": 2.6}, "400 °C": {"prefactor_THz": 2600.0, "log10_of_the_rate_per_second": {"r²SCAN": 8.1, "HSE06": 7.4, "DD-PBE0": 7.3, "HISS": 5.8, "HSE06, relaxed": 7.5}, "range_in_decades": 2.3, "H's_rate_over_D's": 2.2}}, "notes": ["Its prefactor is unusually large, as the modes are much softer at the saddle. The harmonic rate may be too high, or another of its saddles may limit it."]}, {"hop": "the proton moves to another O", "saddles_on_the_way": 4, "H_moves_Å": [3.22], "film's_change": {"furthest_move": "O by 1.22 Å", "move_over_0.5_Å": "5 O, 1 Zn and 2 W", "bonds_broken": "3 In–O and 2 Zn–O", "bonds_made": "2 In–O, 2 W–O and 1 Zn–O"}, "saddle": {"its_unstable_mode_moves_most": "H", "hydrogen": [{"nearest_O_Å": 1.189, "next_O_Å": 1.22, "between_those_O_Å": 2.4, "nearest_O's_metals": "W at 1.89 Å (5 O), Zn at 2.08 Å (5 O)", "Bader_charge_e": 0.63}], "atoms_within_3.5_Å_of_the_moving_H_xyz": "H 0.00 0.00 0.00; O 0.82 -0.50 0.70; O -0.82 0.35 -0.83; W 0.32 -2.32 0.52; O -1.34 -1.58 1.22; W -0.18 1.61 -2.07; Zn 0.99 0.66 2.42; O 0.43 2.68 -0.69; O 1.88 0.93 -1.95; O 0.95 -2.55 -1.15; Zn -1.76 -0.88 -2.32; Zn -0.81 2.87 0.96; O -0.21 -0.08 -3.24; O -0.55 1.87 2.61; In 1.81 -1.00 -2.60; O -1.86 -2.52 -1.40; O -2.64 2.03 0.90", "imaginary_wavenumber_cm⁻¹": 761}, "end": {"hydrogen_is": "a hydroxyl", "hydrogen": [{"nearest_O_Å": 0.97, "next_O_Å": 2.1, "between_those_O_Å": 2.99, "nearest_O's_metals": "Zn at 2.10 Å (4 O), W at 2.19 Å (6 O), Zn at 2.29 Å (5 O)", "Bader_charge_e": 0.59}]}, "end_over_the_start_eV": {"r²SCAN": 0.73, "HSE06": 0.72, "DD-PBE0": 0.73, "HISS": 0.75, "HSE06, relaxed": 0.72}, "barrier_eV": {"r²SCAN": 1.05, "HSE06": 1.07, "DD-PBE0": 1.09, "HISS": 1.22, "HSE06, relaxed": 1.06}, "barrier's_range_across_methods": {"eV": 0.17, "percent_of_their_mean": 15}, "zero-point_change_eV": -0.19, "other_saddles_that_slow_it": [{"over_r²SCAN's_highest_eV": {"r²SCAN": -0.08, "HSE06": -0.07, "DD-PBE0": -0.08, "HISS": -0.09}, "imaginary_wavenumber_cm⁻¹": 249, "zero-point_change_eV": -0.08, "prefactor_THz": {"100 °C": 310.0, "250 °C": 220.0, "400 °C": 180.0}}, {"over_r²SCAN's_highest_eV": {"r²SCAN": -0.08, "HSE06": 0.0, "DD-PBE0": 0.0, "HISS": 0.08}, "imaginary_wavenumber_cm⁻¹": 321, "zero-point_change_eV": -0.18, "prefactor_THz": {"100 °C": 3300.0, "250 °C": 920.0, "400 °C": 470.0}}], "rates": {"100 °C": {"prefactor_THz": 3400.0, "log10_of_the_rate_per_second": {"r²SCAN": 1.0, "HSE06": 0.5, "DD-PBE0": 0.3, "HISS": -2.1, "HSE06, relaxed": 0.6}, "range_in_decades": 3.1, "H's_rate_over_D's": 2.5}, "250 °C": {"prefactor_THz": 850.0, "log10_of_the_rate_per_second": {"r²SCAN": 4.5, "HSE06": 4.1, "DD-PBE0": 4.0, "HISS": 2.4, "HSE06, relaxed": 4.2}, "range_in_decades": 2.2, "H's_rate_over_D's": 2.1}, "400 °C": {"prefactor_THz": 410.0, "log10_of_the_rate_per_second": {"r²SCAN": 6.5, "HSE06": 6.2, "DD-PBE0": 6.0, "HISS": 4.8, "HSE06, relaxed": 6.2}, "range_in_decades": 1.7, "H's_rate_over_D's": 1.8}}, "notes": ["Its rates, and H's over D's (in r²SCAN), count the other saddles given too, while the barrier and the prefactor beside them are those of r²SCAN's highest alone. A height over it is from single points at both saddles, as the search left them, with spin tested only at a narrow gap. Relaxed HSE06 takes HSE06's."]}, {"hop": "the proton moves to another O", "saddles_on_the_way": 2, "H_moves_Å": [3.27], "film's_change": {"furthest_move": "Zn by 1.28 Å", "move_over_0.5_Å": "2 Zn, 4 O and 1 In", "bonds_broken": "3 In–O and 2 Zn–O", "bonds_made": "2 In–O, 2 W–O and 1 Zn–O"}, "saddle": {"its_unstable_mode_moves_most": "H", "hydrogen": [{"nearest_O_Å": 0.967, "next_O_Å": 2.22, "between_those_O_Å": 2.89, "nearest_O's_metals": "W at 1.96 Å (6 O), Zn at 2.24 Å (5 O)", "Bader_charge_e": 0.57}], "atoms_within_3.5_Å_of_the_moving_H_xyz": "H 0.00 0.00 0.00; O -0.14 -0.69 0.67; Zn -1.25 1.16 1.28; O 0.17 2.18 0.41; O -1.92 0.89 -0.72; O 2.15 -0.49 -0.50; W 0.99 -2.15 0.01; Zn 1.93 1.39 0.11; O 0.02 -1.47 -1.92; Zn 1.34 -0.08 -2.43; In -2.07 -0.96 -1.66; O 1.40 1.85 -1.91; In -0.66 2.44 -1.67; O -2.60 -0.35 1.84; O -0.19 -3.45 -0.32; O 1.53 -2.67 1.66", "imaginary_wavenumber_cm⁻¹": 124}, "end": {"hydrogen_is": "a hydroxyl", "hydrogen": [{"nearest_O_Å": 1.043, "next_O_Å": 1.49, "between_those_O_Å": 2.53, "nearest_O's_metals": "W at 1.95 Å (6 O), Zn at 2.09 Å (5 O)", "Bader_charge_e": 0.64}]}, "end_over_the_start_eV": {"r²SCAN": 0.44, "HSE06": 0.49, "DD-PBE0": 0.5, "HISS": 0.65, "HSE06, relaxed": 0.48}, "barrier_eV": {"r²SCAN": 1.24, "HSE06": 1.29, "DD-PBE0": 1.3, "HISS": 1.47, "HSE06, relaxed": 1.27}, "barrier's_range_across_methods": {"eV": 0.23, "percent_of_their_mean": 17}, "zero-point_change_eV": -0.09, "rates": {"100 °C": {"prefactor_THz": 870.0, "log10_of_the_rate_per_second": {"r²SCAN": -1.9, "HSE06": -2.5, "DD-PBE0": -2.6, "HISS": -5.0, "HSE06, relaxed": -2.3}, "range_in_decades": 3.1, "H's_rate_over_D's": 1.1}, "250 °C": {"prefactor_THz": 600.0, "log10_of_the_rate_per_second": {"r²SCAN": 2.8, "HSE06": 2.4, "DD-PBE0": 2.3, "HISS": 0.6, "HSE06, relaxed": 2.5}, "range_in_decades": 2.2, "H's_rate_over_D's": 1.1}, "400 °C": {"prefactor_THz": 520.0, "log10_of_the_rate_per_second": {"r²SCAN": 5.4, "HSE06": 5.1, "DD-PBE0": 5.0, "HISS": 3.7, "HSE06, relaxed": 5.2}, "range_in_decades": 1.7, "H's_rate_over_D's": 1.1}}}]}, {"charge": "−1", "start": {"hydrogen_is": "H on metal", "hydrogen": [{"nearest_O_Å": 2.371, "its_metals": "Zn at 1.72 Å (5 O), In at 1.76 Å (5 O)", "Bader_charge_e": -0.42}]}, "search": "62 relaxations at neighbouring places, 29 NEBs and 34 saddles", "hops": [{"hop": "from H on metal to a hydroxyl", "saddles_on_the_way": 1, "H_moves_Å": [2.68], "film's_change": {"furthest_move": "Zn by 0.78 Å", "move_over_0.5_Å": "1 Zn, 1 In and 1 O", "bonds_broken": "3 In–O and 4 Zn–O", "bonds_made": "3 In–O and 1 Zn–O"}, "saddle": {"its_unstable_mode_moves_most": "H", "hydrogen": [{"nearest_O_Å": 1.354, "next_O_Å": 2.52, "between_those_O_Å": 3.08, "nearest_O's_metals": "Zn at 2.03 Å (4 O), Zn at 2.10 Å (4 O), In at 2.20 Å (5 O), Zn at 2.49 Å (5 O)", "its_metals": "Zn at 1.93 Å (5 O), In at 2.00 Å (5 O), Zn at 2.21 Å (4 O)", "Bader_charge_e": 0.0}], "atoms_within_3.5_Å_of_the_moving_H_xyz": "H 0.00 0.00 0.00; O 1.33 0.13 0.23; Zn -0.01 -1.90 -0.34; In -1.92 0.50 0.22; Zn 0.99 1.68 -1.05; Zn 0.88 -0.42 2.21; O 0.00 -1.22 -2.20; O -0.88 0.35 2.40; O 0.78 -2.28 1.55; O -2.14 1.50 -1.82; O 0.64 1.42 -2.88; O 0.70 3.23 0.12; In -1.20 0.21 -3.11; O -2.04 2.53 1.02; In 3.40 -0.01 -0.51; O 1.73 -2.75 -1.19", "imaginary_wavenumber_cm⁻¹": 1206}, "end": {"hydrogen_is": "a hydroxyl", "hydrogen": [{"nearest_O_Å": 0.968, "next_O_Å": 2.31, "between_those_O_Å": 3.04, "nearest_O's_metals": "Zn at 2.03 Å (4 O), Zn at 2.22 Å (4 O), In at 2.32 Å (6 O)", "Bader_charge_e": 0.56}], "trapped_electrons": {"of_the_highest_filled_level": "In with 5 O has 21% (and gains 0.67 e), Zn with 3 O has 18% (and gains 0.40 e)", "closest_of_those_metals": "In–Zn at 2.61 Å, against 3.27 in the perfect film"}}, "end_over_the_start_eV": {"r²SCAN": -0.05, "HSE06": -0.09, "DD-PBE0": -0.09, "HISS": 0.01, "HSE06, relaxed": -0.1}, "barrier_eV": {"r²SCAN": 0.96, "HSE06": 0.99, "DD-PBE0": 1.0, "HISS": 1.21, "HSE06, relaxed": 0.97}, "barrier's_range_across_methods": {"eV": 0.26, "percent_of_their_mean": 25}, "zero-point_change_eV": -0.08, "rates": {"100 °C": {"prefactor_THz": 570.0, "log10_of_the_rate_per_second": {"r²SCAN": 1.8, "HSE06": 1.4, "DD-PBE0": 1.2, "HISS": -1.6, "HSE06, relaxed": 1.6}, "range_in_decades": 3.5, "H's_rate_over_D's": 4.0}, "250 °C": {"prefactor_THz": 190.0, "log10_of_the_rate_per_second": {"r²SCAN": 5.1, "HSE06": 4.8, "DD-PBE0": 4.6, "HISS": 2.6, "HSE06, relaxed": 4.9}, "range_in_decades": 2.5, "H's_rate_over_D's": 2.3}, "400 °C": {"prefactor_THz": 120.0, "log10_of_the_rate_per_second": {"r²SCAN": 6.9, "HSE06": 6.7, "DD-PBE0": 6.6, "HISS": 5.0, "HSE06, relaxed": 6.8}, "range_in_decades": 1.9, "H's_rate_over_D's": 1.9}}}, {"hop": "H moves among the metals", "saddles_on_the_way": 3, "H_moves_Å": [3.31], "film's_change": {"furthest_move": "O by 1.24 Å", "move_over_0.5_Å": "2 O and 2 Zn", "bonds_broken": "2 In–O and 2 Zn–O", "bonds_made": "3 In–O and 2 Zn–O"}, "saddle": {"its_unstable_mode_moves_most": "H", "hydrogen": [{"nearest_O_Å": 2.331, "its_metals": "Zn at 1.73 Å (4 O), In at 2.37 Å (5 O)", "Bader_charge_e": -0.45}], "atoms_within_3.5_Å_of_the_moving_H_xyz": "H 0.00 0.00 0.00; Zn 0.29 -1.54 0.74; O 0.94 -0.10 2.13; In -1.16 0.60 1.98; Zn 0.87 -0.65 -2.14; O -1.19 -0.46 -2.10; O -1.85 -1.23 1.19; O -0.95 2.28 -0.79; O 0.99 -2.34 -1.04; O 1.96 1.99 -0.54; Zn 2.13 1.34 1.44; In -2.85 -0.85 -0.62; W -1.37 1.51 -2.41; O 0.39 1.45 -2.92; O 2.70 -0.16 -1.93", "imaginary_wavenumber_cm⁻¹": 299}, "end": {"hydrogen_is": "H on metal", "hydrogen": [{"nearest_O_Å": 2.463, "its_metals": "Zn at 1.67 Å (4 O), Zn at 1.73 Å (5 O)", "Bader_charge_e": -0.43}]}, "end_over_the_start_eV": {"r²SCAN": 1.06, "HSE06": 1.07, "DD-PBE0": 1.07, "HISS": 0.99, "HSE06, relaxed": 1.04}, "barrier_eV": {"r²SCAN": 1.42, "HSE06": 1.37, "DD-PBE0": 1.37, "HISS": 1.3, "HSE06, relaxed": 1.38}, "barrier's_range_across_methods": {"eV": 0.12, "percent_of_their_mean": 8}, "zero-point_change_eV": -0.02, "rates": {"100 °C": {"prefactor_THz": 14.0, "log10_of_the_rate_per_second": {"r²SCAN": -6.0, "HSE06": -5.4, "DD-PBE0": -5.4, "HISS": -4.4, "HSE06, relaxed": -5.4}, "range_in_decades": 1.6, "H's_rate_over_D's": 1.6}, "250 °C": {"prefactor_THz": 12.0, "log10_of_the_rate_per_second": {"r²SCAN": -0.5, "HSE06": -0.1, "DD-PBE0": -0.1, "HISS": 0.6, "HSE06, relaxed": -0.2}, "range_in_decades": 1.1, "H's_rate_over_D's": 1.5}, "400 °C": {"prefactor_THz": 11.0, "log10_of_the_rate_per_second": {"r²SCAN": 2.5, "HSE06": 2.8, "DD-PBE0": 2.8, "HISS": 3.3, "HSE06, relaxed": 2.8}, "range_in_decades": 0.9, "H's_rate_over_D's": 1.4}}}]}], "note_on_the_runs": "A run of rough relaxations has up to four, with the time of all and the steps of the longest.", "run_times": ["rough r²SCAN relaxations of a search, in our DFT code, 22 runs (156 atoms): 262 to 1,329 s each on 4 vCPUs (AMD EPYC, AMD EPYC 9755, Intel Xeon).", "rough r²SCAN bands, with their saddles and descents, in our DFT code, 66 runs (156 atoms): 207 to 5,046 s each on 4 vCPUs (AMD EPYC, AMD EPYC 9755, Intel Xeon).", "r²SCAN saddle search and single point, in our DFT code, 5 runs (156 atoms): 235 to 612 s each on 8 vCPUs (AMD EPYC, Intel Xeon).", "single points in HSE06, DD-PBE0, HISS, with the search for lower states, in our DFT code, 10 runs (156 atoms): 42 to 91 s each on one H100.", "HSE06 saddle search and single point, in our DFT code, 5 runs (156 atoms): 31 to 55 s each on one H100.", "r²SCAN relaxation and single point, in our DFT code, 5 runs (156 atoms): 238 to 565 s each on 8 vCPUs (AMD EPYC, Intel Xeon).", "HSE06 relaxation and single point, in our DFT code, 5 runs (156 atoms): 24 to 38 s each on one H100.", "the whole cell's rough r²SCAN force constants, by finite differences, in our DFT code, 9 runs (156 atoms): 156 to 233 s each on one H100.", "single points in r²SCAN, HSE06, DD-PBE0, HISS, with the search for lower states, in our DFT code, 3 runs (156 atoms): 51 to 79 s each on one H100."]}